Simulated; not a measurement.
{"formula": "Cu2AlBS4", "space_group": "I-4", "property": "surface energy and band edges", "of": {"face": "(1 1 0)", "terminations": ["CuBS2, with S at 1.59 Å beneath it as cut", "S, with CuAl at 0.22 Å beneath it as cut"]}, "method": {"name": "r²SCAN on a slab, with HSE06 for the band edges that are marked so", "program": "dft", "known_error": "In our tests on ten faces, ionisation energies were on average 0.4 eV off in HSE06 and 0.8 in r²SCAN, and up to 1.1 and 1.7 too low (MgO), and seven faces' affinities 0.3 and 0.4 eV off on average, and up to 0.9 and 1.2; the surface energy is untested."}, "notes": ["The band edges are the crystal's own, and leave out the face's states in the gap, which either side may hold.", "The cut breaks 5.6 Cu–S (2.27 to 2.32 Å), 2.8 Al–S (2.26 Å) and 2.8 B–S (1.95 Å) bonds per nm², for the two new faces together.", "The slab's two sides differ, so its energy and stress are their means, and any pair of numbers is in the order of the terminations.", "The slab is bare and stoichiometric. A learned potential (PET-OMat) chose its cut and starting positions, from which r²SCAN relaxed it, with its middle held. A reconstruction may have been missed.", "The remaining notes are on the crystal's structure and ground state.", "r²SCAN puts Cu's and Ag's filled d levels too high, so such a compound's gap is typically 0.6 to 1.1 eV too narrow, and can close."], "values": {"mean_surface_energy_J_per_m2": 0.52, "ionisation_energy_eV": [5.59, 5.55], "electron_affinity_eV": [3.44, 3.4], "ionisation_energy_hse06_eV": [6.24, 6.25], "electron_affinity_hse06_eV": [3.24, 3.25], "empty_surface_states_below_conduction_bottom_eV": 0.65, "mean_tensile_surface_stress_averaged_over_directions_N_per_m": 0.7, "outer_atoms_move_out_from_slab_middle_A": [{"S": {"least": 0.06, "greatest": 0.27}, "Cu": -0.42, "B": -0.45}, {"S": 0.31}]}, "structure": {"cell": {"a": 5.122, "c": 9.85}, "sites": [["Cu", "2a", 0, 0, 0], ["Cu", "2c", 0, 0.5, 0.25], ["Al", "2b", 0, 0, 0.5], ["B", "2d", 0, 0.5, 0.75], ["S", "8g", 0.2192, 0.2794, 0.6362]], "relaxed_in": "r²SCAN", "starting_structure": "a calculated one, made by putting other elements into a structure from the Materials Project or the Crystallography Open Database and relaxing it with the learned potential PET-OMat", "slab": {"atoms": 40, "thickness_A": 18.1, "surface_cell": {"a": 6.11, "b": 6.11, "gamma": 107.3}}}, "ground_state": {"method": "r²SCAN", "program": "dft", "energy_above_hull_meV_per_atom": 12, "magnetic_order": "none"}, "run_times": {"this_property": ["The learned potential PET-OMat, first guess at the structure, which DFT may not use (8 atoms): 10 s on 4 vCPUs (AMD EPYC).", "The learned potential PET-OMat, screening and relaxations of candidate slabs, 3 runs (at most 128 atoms): from 52 s (1 face) to 8.2 min (14 faces) on 16 vCPUs, summing to 11 min.", "r²SCAN single point, 9 runs (cell with vacuum): from 12 s (24 atoms, 16 k-points) to 42 s (72 atoms, 8 k-points) on 16 vCPUs (AMD EPYC), summing to 4.3 min.", "r²SCAN single point, 6 runs: from 8 s (8 atoms, 112 k-points) to 33 s (48 atoms, 3 k-points, cell with vacuum) on 4 vCPUs (AMD EPYC), summing to 1.7 min.", "r²SCAN relaxation in a fixed cell, 6 runs (cell with vacuum, 5 steps): from 16 s (24 atoms, 9 k-points) to 53 s (72 atoms, 8 k-points) on 16 vCPUs (AMD EPYC), summing to 3.2 min.", "r²SCAN single point with band energies, 3 runs (cell with vacuum): from 48 s (40 atoms, 16 k-points, bands at 20 k-points) to 2.0 min (72 atoms, 8 k-points, bands at 22 k-points) on 16 vCPUs (AMD EPYC), summing to 4.0 min.", "r²SCAN single point with band energies, 2 runs (8 atoms, bands at 1 k-point): 6 s (4×4×4 k-mesh) and 7 s (75 k-points) on 4 vCPUs (AMD EPYC).", "HSE06 single point with band energies (8 atoms, 75 k-points, bands at 4 k-points): 19 s on 16 vCPUs (AMD EPYC).", "HSE06 single point, 3 runs (cell with vacuum): from 1.9 min (24 atoms, 4 k-points) to 5.1 min (48 atoms, 3 k-points) on 16 vCPUs (AMD EPYC), summing to 9.8 min.", "Together these used 8.7 vCPU-hours.", "These runs were for 3 cuts of its faces together."]}}